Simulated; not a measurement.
{"film": "amorphous In–Ga–Zn oxide (In:Ga:Zn = 2:1:2)", "defect": "one added H", "series": "Added H atoms in amorphous In–Ga–Zn oxide (In:Ga:Zn = 2:1:2), from site to site", "method": "Plane-wave PAW DFT in our DFT code, at the one k-point (¼, ¼, ¼) and at the film's own fixed lattice. r²SCAN found the structures, with the middle of a smooth cutoff at 330 eV in the searches and then at 540 eV. HSE06, DD-PBE0 and HISS are single points at those structures, at 510 eV. DD-PBE0 has 1/ε∞ = 0.265 of exact exchange, by the film's calculated ε∞, and HISS is a double range-separated hybrid. An even number of electrons was relaxed without spin, and then tested for a lower magnetic state in r²SCAN, but in the hybrids only at saddles with a narrow gap. \"HSE06, relaxed\" is no single point, but has each structure converged again in HSE06. At each charge DFT relaxed starting structures about the site, and for a full shell that stayed there a learned potential proposed more. The lowest form at the site was taken, which needn't be the lowest in the cell. Where hops were searched, it then settled, step by step, into any lower minimum that it reaches with its electrons kept, either over less than 0.2 eV or, if that minimum is no hop away, by a way no higher than its lowest hop. Values are for the settled form unless they say otherwise. H was searched throughout one sphere, of radius 3.5 Å about an O, so its forms lie at different places. At +1 it's a hydroxyl. At −1 it was searched as H⁻ on metal, and separately as a hydroxyl beside two electrons that metals trap within 4.2 Å of the H, and a level takes the lower of those in each method unless it says otherwise. That second search mostly began by drawing two metals together as the O between them made way. It had no learned potential, hops or settling, so how fast its form arises is unknown, and charge 0 wasn't started from it. A hop moves an O or H by over 1.5 Å to another site, or changes what an H is bonded to. It keeps any trapped electrons at every minimum and saddle on its way, and in r²SCAN has a barrier back of at least 0.15 eV. Its barrier is r²SCAN's highest saddle over the start, with no zero-point energy or correction for images. Where it has several, those within 0.1 eV of that one were tested too, and some lower ones, as where its prefactor is large. Its rate adds the waiting time over any of them that lengthens the wait by a quarter or more in some method. An untested one may still be the slowest. A rate is along that one way, and counts no time in any minimum but the start. A hop's end may fall further. A single hop may be undone, so these aren't the activation energies of diffusion. Climbing-image nudged elastic bands (NEBs) ran towards the likeliest neighbouring minima. A saddle was sought at each hump, and any that converged was relaxed down both sides, until saddles, or NEBs with no hump, joined the two ends, or a few rounds had run. The lowest hops found are given, with each sort of end in turn. Rates are from harmonic transition-state theory with quantum modes and no thermal expansion, times Skodje and Truhlar's tunnelling factor for a parabolic barrier. A prefactor is one saddle's rate divided by exp(−barrier/kT), so it includes the zero-point energy, which the barrier leaves out. Every method's rate has r²SCAN's prefactor, in which any other mode within 15 cm⁻¹ of zero counts as 15. The modes are the whole cell's, at the lower cutoff. Structures and charges are r²SCAN's. In, Ga and Zn count as bonded to O within 2.65, 2.35 and 2.5 Å, and to H within 2.45, 2.2 and 2.25. A bond to O is broken or made if it passes that by 0.15 Å on both sides. Coordinates are in Å from the O, the vacant site, the H or the middle of two H.", "film's_making": "The film is modelled by 7 cubic, periodic and stoichiometric cells of 161 atoms, with no surface and no hydrogen of their own. A learned potential cooled each from a melt, at 10 K/ps from 1,900 to 700 K, at no pressure. 1 more of this film's cells was dropped for beginning to crystallise. r²SCAN relaxed the cells to zero pressure, though a cube keeps a shear stress of about 1 GPa, and aged them: it put a vacancy (neutral, and +2) or a proton at each O, or a hydride beside each metal atom, relaxed, undid that and relaxed again, and kept any form that was over 0.04 eV lower with no O–O or metal–metal bond. A wider search can still find lower ones. A sputtered or ALD film isn't made so, and its structure may differ.", "known_errors": "At 34 sites r²SCAN's search was repeated with twice the effort and another seed. Of their 50 lowest barriers, 37 stayed within 0.05 eV. The rest moved by a median of 24%, and three several-fold, mostly as the defect began in another form. At the full cutoff and with opposite finite differences, 12 hops' r²SCAN prefactors moved by 0.08 of a decade (root mean square; 20%), but the harmonic approximation itself wasn't tested. Converged again in cells eight times as large, in r²SCAN at the lower cutoff, 61 barriers moved by 0.10 eV (root mean square; 12% of their mean), and most where the defect rearranges the film widely. Nine more had saddles whose filled level lay over r²SCAN's conduction edge or within 0.3 eV of it, and at least four of those ionised. Even with their electrons kept at the defect, the nine fell by 25% on average (17% in HSE06 at those structures), and two by over 75%. At the same structures, 31 r²SCAN barriers differed in VASP by 0.05 eV (root mean square; 6%). Against the RPA at the same structures, 36 barriers of defects with H were on average 12% lower in r²SCAN, and 7 to 8% in HSE06 and DD-PBE0, while HISS's scattered by 12%. For 24 of bare vacancies, the root mean square difference was 5% in HSE06 and DD-PBE0, 10% in r²SCAN and 14% in HISS. ", "lab_check": "We found no measurement of single hops in a film, or of H⁻'s, so only H⁺'s long-range diffusion was tested. For H⁺ in crystalline In₂O₃, HSE06's diffusivity at 450 °C was 6 times the measured one, within our bar of 30 times, but its activation energy was 44% (0.21 eV) too high, which misses our bar of 25%. In amorphous InGaZnO₄, HSE06's diffusivity (a geometric mean of eight cells) was off from four measured ones by a factor of 12 (from the logarithms' root mean square), within the bar of 30, being about 12 times too low at 100 °C and 19 times too high at 400. Its activation energy was 54% (0.44 eV) over the slope through those four, which misses the bar of 25%, and the other methods' were 46 to 68% over. The search was widened after the first comparison, in which HSE06 had a factor of 14 and 61%. The four are from one study, by way of a later paper's figure, of films rich in H whose ratio we took to be 1:1:1, and don't lie on one line: deuterium's slope up to 200 °C is 0.89 eV, and H's from 300 °C is 1.29. In crystalline ZnO, where we set no bar as measured slopes disagree, HSE06's diffusivity at 300 °C was about 85 times two measured ones, which traps may lower. Models of films' anneals and transistors' drift that were built on like calculations have missed their tests against measurements.", "cell": {"atoms": "In28 Ga14 Zn28 O91", "side_Å": 12.74, "film's_density_g/cm³": 6.03}, "site": "cell 1, site 77, an O that was chosen at random, apart from its cell's others", "charges": [{"charge": "+1", "start": {"hydrogen_is": "a hydroxyl", "hydrogen": [{"nearest_O_Å": 0.982, "next_O_Å": 1.82, "between_those_O_Å": 2.73, "nearest_O's_metals": "Zn at 2.11 Å (4 O), In at 2.28 Å (5 O), In at 2.48 Å (5 O)", "Bader_charge_e": 0.59}]}, "search": "14 relaxations at neighbouring places, 24 NEBs and 31 saddles", "hops": [{"hop": "the proton moves to another O", "saddles_on_the_way": 2, "H_moves_Å": [3.51], "film's_change": {"furthest_move": "Zn by 1.02 Å", "move_over_0.5_Å": "1 Zn", "bonds_broken": "1 Ga–O and 1 Zn–O", "bonds_made": "1 Ga–O and 1 Zn–O"}, "saddle": {"its_unstable_mode_moves_most": "H", "hydrogen": [{"nearest_O_Å": 1.143, "next_O_Å": 1.3, "between_those_O_Å": 2.4, "nearest_O's_metals": "Zn at 2.13 Å (4 O), In at 2.22 Å (5 O), In at 2.26 Å (5 O)", "Bader_charge_e": 0.59}], "atoms_within_3.5_Å_of_the_moving_H_xyz": "H 0.00 0.00 0.00; O 0.51 -0.47 0.91; O -0.84 0.08 -1.00; In -0.19 -2.18 -0.33; In -0.83 0.89 2.11; In -0.47 2.02 -1.85; Zn 2.63 -0.30 0.94; Zn -2.77 0.56 -0.59; O 2.66 1.45 0.27; O -0.26 2.80 1.43; O -2.74 0.89 1.34; O 1.51 1.87 -2.46", "imaginary_wavenumber_cm⁻¹": 667}, "end": {"hydrogen_is": "a hydroxyl", "hydrogen": [{"nearest_O_Å": 0.99, "next_O_Å": 1.77, "between_those_O_Å": 2.73, "nearest_O's_metals": "In at 2.17 Å (5 O), In at 2.21 Å (5 O)", "Bader_charge_e": 0.6}]}, "end_over_the_start_eV": {"r²SCAN": 0.11, "HSE06": 0.14, "DD-PBE0": 0.14, "HISS": 0.13, "HSE06, relaxed": 0.14}, "barrier_eV": {"r²SCAN": 0.6, "HSE06": 0.62, "DD-PBE0": 0.63, "HISS": 0.69, "HSE06, relaxed": 0.63}, "barrier's_range_across_methods": {"eV": 0.09, "percent_of_their_mean": 14}, "zero-point_change_eV": -0.12, "other_saddles_that_slow_it": [{"over_r²SCAN's_highest_eV": {"r²SCAN": -0.12, "HSE06": -0.17, "DD-PBE0": -0.19, "HISS": -0.27}, "imaginary_wavenumber_cm⁻¹": 248, "zero-point_change_eV": -0.02, "prefactor_THz": {"100 °C": 23.0, "250 °C": 24.0, "400 °C": 24.0}}], "rates": {"100 °C": {"prefactor_THz": 280.0, "log10_of_the_rate_per_second": {"r²SCAN": 6.2, "HSE06": 6.0, "DD-PBE0": 5.9, "HISS": 5.1, "HSE06, relaxed": 5.9}, "range_in_decades": 1.1, "H's_rate_over_D's": 3.2}, "250 °C": {"prefactor_THz": 98.0, "log10_of_the_rate_per_second": {"r²SCAN": 8.1, "HSE06": 7.9, "DD-PBE0": 7.8, "HISS": 7.3, "HSE06, relaxed": 7.9}, "range_in_decades": 0.8, "H's_rate_over_D's": 2.3}, "400 °C": {"prefactor_THz": 57.0, "log10_of_the_rate_per_second": {"r²SCAN": 9.1, "HSE06": 9.0, "DD-PBE0": 9.0, "HISS": 8.6, "HSE06, relaxed": 9.0}, "range_in_decades": 0.6, "H's_rate_over_D's": 1.9}}, "notes": ["Its rates, and H's over D's (in r²SCAN), count the other saddle given too, while the barrier and the prefactor beside them are those of r²SCAN's highest alone. A height over it is from single points at both saddles, as the search left them, with spin tested only at a narrow gap. Relaxed HSE06 takes HSE06's."]}, {"hop": "the proton moves to another O", "saddles_on_the_way": 3, "H_moves_Å": [3.61], "film's_change": {"furthest_move": "Zn by 1.43 Å", "move_over_0.5_Å": "1 Zn and 2 O", "bonds_broken": "1 Ga–O and 3 Zn–O", "bonds_made": "1 In–O and 3 Zn–O"}, "saddle": {"its_unstable_mode_moves_most": "H", "hydrogen": [{"nearest_O_Å": 1.21, "next_O_Å": 1.25, "between_those_O_Å": 2.43, "nearest_O's_metals": "In at 2.12 Å (6 O), In at 2.15 Å (6 O)", "Bader_charge_e": 0.59}], "atoms_within_3.5_Å_of_the_moving_H_xyz": "H 0.00 0.00 0.00; O -0.66 0.33 0.96; O 0.99 -0.21 -0.74; In 1.28 0.42 1.81; Zn -2.03 0.77 -1.14; O -0.61 2.04 -1.46; In 1.43 1.57 -1.75; O -2.67 -0.89 -0.43; In 1.79 -2.26 -0.32; Zn -1.57 -2.51 -0.26; In -2.40 -0.58 1.81; O 2.64 -1.11 1.27; O 0.04 -3.14 -1.00; O 1.70 2.45 1.40", "imaginary_wavenumber_cm⁻¹": 1039}, "end": {"hydrogen_is": "a hydroxyl", "hydrogen": [{"nearest_O_Å": 0.97, "next_O_Å": 2.07, "between_those_O_Å": 3.01, "nearest_O's_metals": "In at 2.16 Å (6 O), In at 2.18 Å (6 O)", "Bader_charge_e": 0.56}]}, "end_over_the_start_eV": {"r²SCAN": 0.3, "HSE06": 0.44, "DD-PBE0": 0.45, "HISS": 0.57, "HSE06, relaxed": 0.44}, "barrier_eV": {"r²SCAN": 0.68, "HSE06": 0.79, "DD-PBE0": 0.81, "HISS": 0.97, "HSE06, relaxed": 0.8}, "barrier's_range_across_methods": {"eV": 0.3, "percent_of_their_mean": 37}, "zero-point_change_eV": -0.17, "other_saddles_that_slow_it": [{"over_r²SCAN's_highest_eV": {"r²SCAN": -0.11, "HSE06": -0.2, "DD-PBE0": -0.22, "HISS": -0.35}, "imaginary_wavenumber_cm⁻¹": 39, "zero-point_change_eV": -0.01, "prefactor_THz": {"100 °C": 4.6, "250 °C": 4.7, "400 °C": 4.8}}, {"over_r²SCAN's_highest_eV": {"r²SCAN": -0.2, "HSE06": -0.34, "DD-PBE0": -0.36, "HISS": -0.55}, "imaginary_wavenumber_cm⁻¹": 248, "zero-point_change_eV": -0.02, "prefactor_THz": {"100 °C": 23.0, "250 °C": 24.0, "400 °C": 24.0}}], "rates": {"100 °C": {"prefactor_THz": 4100.0, "log10_of_the_rate_per_second": {"r²SCAN": 5.1, "HSE06": 4.5, "DD-PBE0": 4.4, "HISS": 2.5, "HSE06, relaxed": 4.4}, "range_in_decades": 2.6, "H's_rate_over_D's": 1.1}, "250 °C": {"prefactor_THz": 860.0, "log10_of_the_rate_per_second": {"r²SCAN": 7.2, "HSE06": 6.9, "DD-PBE0": 6.8, "HISS": 5.5, "HSE06, relaxed": 6.8}, "range_in_decades": 1.7, "H's_rate_over_D's": 1.1}, "400 °C": {"prefactor_THz": 410.0, "log10_of_the_rate_per_second": {"r²SCAN": 8.4, "HSE06": 8.1, "DD-PBE0": 8.1, "HISS": 7.2, "HSE06, relaxed": 8.1}, "range_in_decades": 1.2, "H's_rate_over_D's": 1.1}}, "notes": ["Its rates, and H's over D's (in r²SCAN), count the other saddles given too, while the barrier and the prefactor beside them are those of r²SCAN's highest alone. A height over it is from single points at both saddles, as the search left them, with spin tested only at a narrow gap. Relaxed HSE06 takes HSE06's."]}, {"hop": "the proton moves to another O", "saddles_on_the_way": 1, "H_moves_Å": [1.79], "film's_change": {"furthest_move": "O by 0.66 Å", "move_over_0.5_Å": "2 O", "bonds_made": "2 In–O"}, "saddle": {"its_unstable_mode_moves_most": "H", "hydrogen": [{"nearest_O_Å": 1.19, "next_O_Å": 1.28, "between_those_O_Å": 2.4, "nearest_O's_metals": "Zn at 1.96 Å (4 O), Zn at 2.03 Å (4 O), In at 2.18 Å (5 O)", "Bader_charge_e": 0.6}], "atoms_within_3.5_Å_of_the_moving_H_xyz": "H 0.00 0.00 0.00; O -0.22 -1.14 0.23; O 0.52 1.14 0.29; In 1.68 -0.75 1.22; Zn -1.30 1.85 0.85; Zn -1.84 -1.09 1.34; Zn -0.47 -2.44 -1.31; O -0.66 -1.03 -2.80; O -2.80 0.63 1.12; O 1.74 0.98 -2.47; In 1.14 3.14 -0.39; O 2.93 -1.73 -0.07; In -1.98 0.66 -2.80", "imaginary_wavenumber_cm⁻¹": 1049}, "end": {"hydrogen_is": "a hydroxyl", "hydrogen": [{"nearest_O_Å": 0.973, "next_O_Å": 2.21, "between_those_O_Å": 2.81, "nearest_O's_metals": "Zn at 2.02 Å (4 O), Zn at 2.11 Å (4 O), In at 2.26 Å (5 O)", "Bader_charge_e": 0.58}]}, "end_over_the_start_eV": {"r²SCAN": 0.59, "HSE06": 0.7, "DD-PBE0": 0.71, "HISS": 0.84, "HSE06, relaxed": 0.7}, "barrier_eV": {"r²SCAN": 0.86, "HSE06": 0.91, "DD-PBE0": 0.92, "HISS": 1.04, "HSE06, relaxed": 0.91}, "barrier's_range_across_methods": {"eV": 0.18, "percent_of_their_mean": 19}, "zero-point_change_eV": -0.14, "rates": {"100 °C": {"prefactor_THz": 1300.0, "log10_of_the_rate_per_second": {"r²SCAN": 3.6, "HSE06": 2.9, "DD-PBE0": 2.7, "HISS": 1.1, "HSE06, relaxed": 2.8}, "range_in_decades": 2.4, "H's_rate_over_D's": 4.9}, "250 °C": {"prefactor_THz": 330.0, "log10_of_the_rate_per_second": {"r²SCAN": 6.3, "HSE06": 5.8, "DD-PBE0": 5.6, "HISS": 4.5, "HSE06, relaxed": 5.7}, "range_in_decades": 1.7, "H's_rate_over_D's": 3.1}, "400 °C": {"prefactor_THz": 170.0, "log10_of_the_rate_per_second": {"r²SCAN": 7.8, "HSE06": 7.4, "DD-PBE0": 7.3, "HISS": 6.5, "HSE06, relaxed": 7.4}, "range_in_decades": 1.3, "H's_rate_over_D's": 2.4}}}]}, {"charge": "−1", "start": {"hydrogen_is": "H on metal", "hydrogen": [{"nearest_O_Å": 2.269, "its_metals": "Ga at 1.69 Å (4 O), In at 1.94 Å (6 O)", "Bader_charge_e": -0.48}]}, "search": "22 relaxations at neighbouring places, 14 NEBs and 27 saddles", "ionising": "It can give electrons to the conduction band, as it becomes a hydroxyl. In r²SCAN the lowest such way found has its top 0.87 eV over the start. That is only an upper bound, and has no rate, since the band lies well over its true edge at this k-point. That way is lower than any hop that was found at this charge, so in r²SCAN it would probably ionise first.", "hops": [{"hop": "H moves among the metals", "saddles_on_the_way": 1, "H_moves_Å": [2.83], "film's_change": {"furthest_move": "O by 1.37 Å", "move_over_0.5_Å": "3 O", "bonds_broken": "2 In–O and 1 Ga–O", "bonds_made": "1 Ga–O and 1 Zn–O"}, "saddle": {"its_unstable_mode_moves_most": "H", "hydrogen": [{"nearest_O_Å": 2.143, "its_metals": "Ga at 1.72 Å (4 O), In at 2.40 Å (6 O)", "Bader_charge_e": -0.48}], "atoms_within_3.5_Å_of_the_moving_H_xyz": "H 0.00 0.00 0.00; Ga -0.41 -1.56 0.58; O -0.27 0.95 -1.90; O -0.76 -0.58 2.19; In 0.99 -0.93 -1.98; O 1.35 -1.71 1.13; O -0.92 -1.91 -1.23; In -0.29 2.54 -0.50; In -2.25 0.15 -1.48; Ga 1.13 -0.43 2.69; Zn 2.86 0.86 0.21; O 2.23 0.88 2.03; O 1.85 2.57 -0.26; O -0.36 2.77 1.63; O -2.36 2.15 -0.63; O 2.97 0.06 -1.52", "imaginary_wavenumber_cm⁻¹": 288}, "end": {"hydrogen_is": "H on metal", "hydrogen": [{"nearest_O_Å": 2.366, "its_metals": "Zn at 1.74 Å (4 O), In at 1.85 Å (6 O)", "Bader_charge_e": -0.43}]}, "end_over_the_start_eV": {"r²SCAN": 0.38, "HSE06": 0.32, "DD-PBE0": 0.31, "HISS": 0.24, "HSE06, relaxed": 0.31}, "barrier_eV": {"r²SCAN": 1.01, "HSE06": 1.05, "DD-PBE0": 1.06, "HISS": 1.14, "HSE06, relaxed": 1.04}, "barrier's_range_across_methods": {"eV": 0.13, "percent_of_their_mean": 12}, "zero-point_change_eV": -0.05, "rates": {"100 °C": {"prefactor_THz": 60.0, "log10_of_the_rate_per_second": {"r²SCAN": 0.1, "HSE06": -0.4, "DD-PBE0": -0.5, "HISS": -1.7, "HSE06, relaxed": -0.3}, "range_in_decades": 1.7, "H's_rate_over_D's": 1.6}, "250 °C": {"prefactor_THz": 46.0, "log10_of_the_rate_per_second": {"r²SCAN": 3.9, "HSE06": 3.5, "DD-PBE0": 3.5, "HISS": 2.7, "HSE06, relaxed": 3.6}, "range_in_decades": 1.2, "H's_rate_over_D's": 1.4}, "400 °C": {"prefactor_THz": 41.0, "log10_of_the_rate_per_second": {"r²SCAN": 6.0, "HSE06": 5.7, "DD-PBE0": 5.7, "HISS": 5.1, "HSE06, relaxed": 5.8}, "range_in_decades": 1.0, "H's_rate_over_D's": 1.3}}}]}], "note_on_the_runs": "A run of rough relaxations has up to four, with the time of all and the steps of the longest.", "run_times": ["rough r²SCAN relaxations of a search, in our DFT code, 10 runs (162 atoms): 141 to 561 s each on 8 vCPUs (AMD EPYC).", "rough r²SCAN bands, with their saddles and descents, in our DFT code, 38 runs (162 atoms): 123 to 3,228 s each on 8 vCPUs (AMD EPYC, Intel Xeon).", "r²SCAN saddle search and single point, in our DFT code, 5 runs (162 atoms): 173 to 337 s each on 8 vCPUs (AMD EPYC, Intel Xeon).", "single points in HSE06, DD-PBE0, HISS, with the search for lower states, in our DFT code, 8 runs (162 atoms): 36 to 44 s each on one H200.", "HSE06 saddle search and single point, in our DFT code, 4 runs (162 atoms): 25 to 29 s each on one H200.", "r²SCAN relaxation and single point, in our DFT code, 4 runs (162 atoms): 141 to 171 s each on 8 vCPUs (AMD EPYC).", "HSE06 relaxation and single point, in our DFT code, 4 runs (162 atoms): 19 to 29 s each on one H200.", "the whole cell's rough r²SCAN force constants, by finite differences, in our DFT code, 6 runs (162 atoms): 150 to 176 s each on one H200.", "the whole cell's rough r²SCAN force constants, by finite differences, in our DFT code, 2 runs (162 atoms): 197 to 209 s each on one H100.", "single points in r²SCAN, HSE06, DD-PBE0, HISS, with the search for lower states, in our DFT code, 4 runs (162 atoms): 40 to 69 s each on one H100."]}